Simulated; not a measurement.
{"formula": "ScZnAl", "space_group": "P6_3/mmc", "property": "electric field gradients and quadrupole couplings", "method": {"name": "r²SCAN", "program": "dft", "known_error": "In our tests on 74 crystals, none a known magnet or with a U, 83 quadrupole couplings lay typically 10% from the measured ones, but small ones can be far off, and in four salts with nearly degenerate d orbitals Fe's Mössbauer splittings were mostly 1.6 to 3 times too large."}, "notes": ["The gradients are for atoms at rest. Vzz is the tensor's principal value of largest size. A coupling is the size of eQVzz/h, for the isotope's tabulated quadrupole moment Q (Stone, IAEA, INDC(NDS)-0833, 2021).", "The gradients are those of the magnetic state, whose order, uneven filling of the orbitals or slight distortion can give a site a gradient or an asymmetry that the structure's symmetry forbids. Where it makes a site's atoms differ, the largest is given. An NQR line leaves out the hyperfine field of that order, which would split it."], "caution": "Some of these results are doubtful; see the notes after them.", "values": {"sites": {"Sc": {"Vzz_1e21_V_per_m2": -3.11, "asymmetry": 0.0, "isotope": "45Sc", "quadrupole_coupling_size_MHz": 16.5, "highest_NQR_line_MHz": 3.54}, "Zn": {"Vzz_1e21_V_per_m2": 4.37, "asymmetry": 0.0, "isotope": "67Zn", "quadrupole_coupling_size_MHz": 12.9, "highest_NQR_line_MHz": 3.87}, "Al": {"Vzz_1e21_V_per_m2": 2.76, "asymmetry": 0.0, "Vzz_axis": "along c", "isotope": "27Al", "quadrupole_coupling_size_MHz": 9.77, "highest_NQR_line_MHz": 2.93}}}, "structure": {"cell": {"a": 4.366, "c": 6.418}, "sites": [["Sc", "2a", 0, 0, 0], ["Zn", "2c", "1/3", "2/3", 0.25], ["Al", "2d", "1/3", "2/3", 0.75]], "relaxed_in": "r²SCAN", "starting_structure": "a calculated one from the Alexandria database"}, "ground_state": {"method": "r²SCAN", "program": "dft", "energy_above_hull_meV_per_atom": 16, "magnetic_order": "ferromagnetic", "kind_of_order_is_decided_in_this_method": false}, "notes_on_the_results": {"notes": ["By Löwdin's projections, Al's p orbital along the axis of Vzz holds 0.94 electrons, and the two across it 1.07 each on average. These counts move charge from anions to cations, so they compare only between sites with like neighbours, and to about 0.03 electron. In our tests an imbalance of under 0.2 electron followed the gradient poorly.", "At Sc and Zn, a coarser mesh of k-points may change the gradient by up to a quarter, or by 0.04 × 10²¹ V/m² where it is small.", "The remaining notes are on the crystal's structure and ground state.", "The crystal lies 16 meV per atom above another structure of this formula, one from our own calculations in space group P6_3mc.", "The magnetic order is undecided, since the lowest states are too close to rank with confidence. DFT often gives a metal weak moments that the real one lacks, so this one's may not be real."]}, "run_times": {"this_property": ["r²SCAN single point with electric field gradients, 2 runs (6 atoms, spin-polarised): 18 s (2,250 k-points) and 32 s (4,693 k-points) on 16 vCPUs (AMD EPYC).", "r²SCAN single point (6 atoms, 968 k-points, spin-polarised): 31 s on 4 vCPUs (AMD EPYC).", "Together these used 15 vCPU-minutes."]}}